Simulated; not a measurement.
{"formula": "Zr2SnC", "space_group": "P6_3/mmc", "property": "a calculation that gave no result", "of": "relaxed structure and ground state", "method": {"name": "OFR2", "program": "VASP 6.6.1", "in_general": "The crystal is relaxed with density functional theory in VASP, a plane-wave PAW code, using OFR2, a meta-GGA functional that takes the density's Laplacian in place of the orbitals' kinetic energy, with spin. DFT starts from a learned potential's guess (PET-MAD or PET-OMat) where that lies near the starting structure, and from the starting structure too where the guess goes far. A few collinear magnetic orders are tried wherever a moment survives, and the relaxation keeps the starting symmetry unless such an order lowers it. All this is at 0 K, for perfectly ordered crystals, without zero-point energy, spin–orbit coupling, a Hubbard U or long-range dispersion forces. VASP gives the energies, forces and stresses, and our own optimiser moves the atoms and the cell, with the stress corrected for the finite cutoff. In our tests 14 of 17 magnets with up to four atoms gave a result, for 4 to 38 core-hours each, and most larger ones hadn't after three hours on 16 CPUs. Its stress missed its energy's slope by enough to move the volumes of elemental H, Mn and Fe by 4 to 5%, and its forces on Zr were noisy by up to 0.08 eV/Å. Two elements that it doesn't take here converged in it to energies that seem too low by over 0.1 eV per atom, and a compound could do the same."}, "notes": ["Its times may leave out other runs that it had begun."], "structure": {"relaxed_in": null, "starting_structure": "a calculated one from the Materials Project", "before_relaxation": {"space_group": "P6_3/mmc", "cell": {"a": 3.377, "c": 14.655}, "sites": [["Zr", "4f", "1/3", "2/3", 0.5849], ["Sn", "2c", "1/3", "2/3", 0.25], ["C", "2a", 0, 0, 0]]}}, "notes_on_the_results": {"notes": ["The electrons did not reach self-consistency."]}, "run_times": {"this_calculation": ["VASP, OFR2 single point, with its SCF unconverged, 2 runs (8 atoms, 72 k-points, spin-polarised, light settings): 37 to 71 min each on 4 vCPUs (AMD EPYC).", "VASP, check of an input that wasn't run, unfinished: 2 s on 4 vCPUs (AMD EPYC).", "Together these used 7.2 vCPU-hours."]}}